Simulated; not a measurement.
{"material": "amorphous SiO₂/largely crystalline HfO₂ with an oxide layer of 50% Mg and 50% W, at 3.6×10¹⁴ cations/cm²", "family": "thinner and thicker dipole layers between amorphous silica and largely crystalline hafnia", "design": {"dopant": "Mg", "codopant": "W", "share": 50, "cations": 4}, "added_cations_1e14_per_cm2": {"Mg": 1.81, "W": 1.81}, "method": "Learned potentials made this structure. NEP89 quenched the two films, and PET-MAD relaxed them, and then, with every mass set to 25 u, melted the middle of the stack at 5000 K, held it at 3200 K for 4.5 ps, cooled it to 1400 K in 9 ps and then to 100 K, and relaxed it. r²SCAN at 500 eV (PAW, Γ point, dipole correction) then relaxed it for up to 12 steps, towards 0.12 eV/Å. Atoms tagged 0 stayed where the potentials put them, and those tagged 2 moved as one body. The undoped stacks' and crystalline oxides' values were calculated beforehand in the DFT code, with the same PAW files. A threshold shift is the vacuum step of a blank, which is the same stack with a layer of HfO₂, less this stack's. The blank's layer has as many cations as this one. What HSE06 adds to the blank is taken from a blank with eight. No cell was tested for whether bonds still join the silica to the hafnia.", "check_against_measurements": "At this dose the method failed its check. With La, Al and Y, mean shifts from the blank were 0.165 V off, where predicting no shift gives 0.166, though the three came out in the measured order. From the stack with no layer, which wasn't the check's zero, they were 0.05 V off. The measured values were interpolated or scaled from other doses, and the other elements and quantities are unchecked at this one. Measured with Mg alone, in other stacks: −0.2 V (Ritzenthaler et al., ICICDT 2015) and −0.5 V (Sato et al., VLSI Symposium 2008), both at unknown doses. No measured shift was compared for W.", "limits": "There is no silicon channel, gate metal or fixed charge, and the layer was put at the interface by hand. The potentials have no explicit long-range electrostatics. PET-MAD's energies favour large dipoles more than r²SCAN's do, so it probably exaggerates differences between layers. The slab's free faces can set its gap. The melt's height is fixed by an assumed volume for each oxide, which the added thickness mostly repeats.", "note": "This is one small glass. Its step scatters from glass to glass by 0.6 to 1.2 V, depending on the layer, so only the mean of many is a prediction. A state's shares are as the DFT code divides it among the atoms, and another division would give other shares.", "zero_of_the_shifts": "The blank only adds HfO₂ to HfO₂, which should shift nothing, yet its vacuum step lies 0.21 ± 0.05 V from that of the stack with no layer, for an unknown cause. So the zero of these shifts is unsure by about that much, and those from the blank were mostly more negative than the measured ones.", "threshold_shift_of_all_cells_V": {"mean": -0.209, "standard_error": 0.069, "cells": 128, "mean_from_the_stack_with_no_layer": 0.004}, "r2SCAN": {"vacuum_step_hafnia_less_silica_eV": -1.403, "slab_gap_eV": 3.08, "highest_filled_state_shares": {"Si": 0.05, "O": 0.94, "Hf": 0.0, "W": 0.0, "Mg": 0.01}, "lowest_empty_state_shares": {"Si": 0.0, "O": 0.4, "Hf": 0.1, "W": 0.5, "Mg": 0.0}, "threshold_shift_V": -0.184, "largest_force_left_eV_per_angstrom": 0.593, "dopants": {"Mg": {"effective_coordination_number": 4.74, "oxygen_bond_angstrom": 2.024, "share_of_its_oxygens_on_Si": 0.6, "share_of_its_oxygens_on_Hf": 0.7}, "W": {"effective_coordination_number": 4.08, "oxygen_bond_angstrom": 1.808, "share_of_its_oxygens_on_Si": 0.11, "share_of_its_oxygens_on_Hf": 0.78}}, "Si_O_Si_bridges": 42, "oxygens_on_one_Si": 11, "O_O_bonds": 0}, "structure_from_the_learned_potentials": {"cell_angstrom": [10.5, 10.5, 28.0], "elements": "Si Si Si Si O Si O O O O O O O O Si O Si O O O O Si Si O Si O Si Si O Si O Si O O Si O O Si Si O Si O O O Si O Si O O O O O O O O Si O O O Si O O O O O O Si O O O Si O O O O Hf Hf Hf O O Hf O Hf O Hf O O Hf O O Hf Hf O O Hf Hf O O Hf Hf O O O O Hf O O Hf O Hf O O Hf O O O O O O O Hf O O O O Hf Hf O O O O O Hf Hf O O O O O O O O Hf Hf O O W O Mg O O Mg O O O W", "tags": "101101010100101010011001100100000010100100011100110111110010110101011110122222222111122111122121111111221112212121212212111211212211122212122222111111111111", "positions_angstrom": [[2.069, 3.414, 14.106], [0.029, 0.477, 6.489], [4.442, 1.267, 11.333], [1.506, 1.101, 10.201], [0.359, 4.674, 5.85], [9.215, 2.551, 11.41], [9.82, 3.483, 7.872], [6.973, 6.088, 12.06], [0.684, 6.24, 8.059], [8.406, 5.564, 14.493], [0.181, 1.954, 5.837], [3.672, 9.9, 8.141], [10.335, 7.474, 10.394], [10.15, 7.222, 5.861], [4.347, 3.9, 9.767], [7.643, 7.976, 5.939], [10.322, 6.137, 9.451], [6.54, 6.491, 7.737], [8.519, 3.264, 5.569], [4.907, 0.077, 10.313], [1.264, 8.77, 12.297], [5.299, 6.483, 8.749], [2.772, 0.63, 7.54], [6.753, 9.601, 12.056], [8.143, 10.048, 11.52], [7.267, 3.893, 7.791], [9.726, 9.904, 9.01], [1.45, 3.937, 11.044], [4.418, 3.445, 8.24], [9.18, 8.419, 6.365], [9.658, 9.838, 5.69], [4.358, 3.107, 6.67], [4.987, 6.878, 5.658], [2.139, 1.494, 8.768], [9.596, 6.8, 14.554], [1.559, 10.446, 6.697], [3.005, 6.945, 12.806], [0.732, 6.16, 6.429], [6.57, 6.749, 6.148], [5.283, 8.031, 9.291], [3.713, 6.039, 6.321], [9.44, 8.628, 7.984], [3.912, 6.239, 7.925], [4.884, 2.708, 10.706], [4.286, 9.281, 9.556], [0.555, 2.423, 10.781], [8.556, 4.02, 8.746], [9.779, 0.637, 7.933], [5.078, 1.251, 12.813], [10.147, 6.826, 13.021], [2.232, 6.563, 5.928], [9.284, 9.138, 12.213], [5.22, 5.29, 9.875], [9.356, 3.488, 12.644], [8.484, 3.133, 10.091], [10.365, 8.021, 11.951], [7.074, 5.351, 5.498], [8.817, 5.601, 9.069], [1.842, 3.969, 12.583], [9.993, 3.36, 6.26], [0.306, 6.349, 15.518], [2.745, 1.108, 11.255], [3.708, 4.437, 5.973], [0.541, 10.3, 9.982], [3.584, 1.677, 6.581], [0.431, 5.014, 10.47], [7.146, 3.866, 6.166], [2.77, 4.058, 10.148], [3.165, 8.594, 10.537], [8.401, 9.9, 9.904], [2.826, 8.406, 12.108], [5.812, 2.971, 5.936], [7.148, 0.376, 14.698], [0.728, 6.601, 22.449], [7.731, 6.6, 22.442], [4.231, 10.482, 20.971], [5.98, 2.646, 22.072], [7.73, 10.484, 20.973], [5.98, 4.117, 20.679], [9.482, 6.645, 20.486], [9.479, 2.646, 22.079], [7.603, 3.046, 15.355], [6.098, 6.658, 18.346], [5.339, 6.319, 14.311], [4.56, 9.481, 16.78], [5.982, 6.644, 20.486], [9.481, 4.117, 20.688], [3.404, 6.57, 14.701], [0.867, 0.393, 18.7], [2.14, 3.207, 17.276], [6.016, 1.959, 14.644], [7.731, 5.231, 20.969], [7.726, 3.794, 22.499], [1.044, 5.5, 18.671], [0.731, 5.233, 20.975], [2.642, 10.461, 14.584], [4.138, 5.461, 18.826], [6.131, 3.757, 13.351], [0.781, 4.787, 16.775], [4.05, 4.161, 17.151], [4.311, 7.942, 18.092], [7.542, 5.327, 18.817], [2.477, 1.397, 20.489], [2.479, 9.37, 20.688], [7.609, 9.313, 16.068], [0.746, 9.898, 15.325], [5.809, 8.707, 15.399], [0.728, 10.484, 20.975], [5.982, 1.394, 20.489], [7.557, 3.989, 17.212], [2.476, 6.648, 20.491], [9.349, 9.964, 17.197], [4.23, 5.232, 20.97], [8.8, 8.097, 15.017], [4.232, 6.598, 22.445], [9.455, 4.22, 16.838], [9.479, 9.368, 20.683], [4.231, 3.791, 22.497], [2.307, 1.82, 14.075], [5.981, 9.366, 20.682], [5.798, 1.602, 18.372], [6.297, 10.484, 17.341], [5.84, 5.234, 16.844], [0.73, 1.351, 22.45], [2.784, 5.868, 16.651], [2.575, 6.859, 18.453], [2.48, 2.646, 22.075], [3.62, 9.494, 13.022], [7.729, 9.042, 22.5], [0.727, 9.044, 22.5], [1.18, 8.262, 17.768], [3.177, 8.41, 15.46], [2.587, 1.556, 18.408], [2.479, 7.896, 22.076], [4.231, 9.041, 22.499], [0.73, 3.794, 22.502], [3.279, 4.325, 14.773], [7.73, 1.351, 22.448], [4.191, 2.837, 18.725], [4.229, 1.349, 22.444], [2.48, 4.118, 20.686], [9.48, 1.397, 20.492], [5.981, 7.894, 22.072], [9.479, 7.895, 22.072], [4.465, 0.449, 15.225], [5.332, 2.639, 16.524], [6.724, 5.405, 13.587], [2.49, 0.215, 16.803], [5.644, 9.791, 13.582], [4.152, 0.224, 18.77], [8.668, 1.105, 11.774], [9.3, 3.6, 14.57], [7.218, 7.997, 17.581], [0.719, 3.678, 14.954], [7.517, 2.486, 18.41], [0.613, 9.824, 17.14]]}, "structure_after_r2SCAN": {"cell_angstrom": [10.5, 10.5, 28.0], "elements": "Si Si Si Si O Si O O O O O O O O Si O Si O O O O Si Si O Si O Si Si O Si O Si O O Si O O Si Si O Si O O O Si O Si O O O O O O O O Si O O O Si O O O O O O Si O O O Si O O O O Hf Hf Hf O O Hf O Hf O Hf O O Hf O O Hf Hf O O Hf Hf O O Hf Hf O O O O Hf O O Hf O Hf O O Hf O O O O O O O Hf O O O O Hf Hf O O O O O Hf Hf O O O O O O O O Hf Hf O O W O Mg O O Mg O O O W", "tags": "101101010100101010011001100100000010100100011100110111110010110101011110122222222111122111122121111111221112212121212212111211212211122212122222111111111111", "positions_angstrom": [[2.177, 3.624, 14.017], [0.029, 0.477, 6.489], [4.368, 1.265, 11.25], [1.474, 1.111, 10.182], [0.359, 4.674, 5.85], [9.236, 2.559, 11.374], [9.82, 3.483, 7.872], [7.478, 5.594, 11.765], [0.684, 6.24, 8.059], [8.434, 5.588, 14.454], [0.181, 1.954, 5.837], [3.672, 9.9, 8.141], [10.343, 7.484, 10.38], [10.15, 7.222, 5.861], [4.311, 3.934, 9.741], [7.643, 7.976, 5.939], [10.31, 6.147, 9.444], [6.54, 6.491, 7.737], [8.519, 3.264, 5.569], [4.888, 0.067, 10.286], [1.346, 8.647, 12.297], [5.299, 6.483, 8.749], [2.772, 0.63, 7.54], [6.809, 9.608, 12.035], [8.201, 10.063, 11.518], [7.267, 3.893, 7.791], [9.726, 9.904, 9.01], [1.474, 3.984, 10.979], [4.418, 3.445, 8.24], [9.18, 8.419, 6.365], [9.658, 9.838, 5.69], [4.358, 3.107, 6.67], [4.987, 6.878, 5.658], [2.139, 1.494, 8.768], [9.406, 6.924, 14.512], [1.559, 10.446, 6.697], [3.346, 7.074, 13.019], [0.732, 6.16, 6.429], [6.57, 6.749, 6.148], [5.306, 8.038, 9.258], [3.713, 6.039, 6.321], [9.44, 8.628, 7.984], [3.912, 6.239, 7.925], [4.781, 2.702, 10.647], [4.287, 9.257, 9.545], [0.558, 2.453, 10.773], [8.556, 4.02, 8.746], [9.779, 0.637, 7.933], [4.987, 1.217, 12.722], [10.149, 6.87, 13.056], [2.232, 6.563, 5.928], [9.391, 9.192, 12.17], [5.201, 5.305, 9.885], [9.353, 3.514, 12.6], [8.474, 3.102, 10.066], [10.406, 8.006, 11.944], [7.074, 5.351, 5.498], [8.817, 5.601, 9.069], [2.022, 4.088, 12.456], [9.993, 3.36, 6.26], [-0.084, 6.648, 15.734], [2.692, 1.087, 11.243], [3.708, 4.437, 5.973], [0.539, 10.297, 9.975], [3.584, 1.677, 6.581], [0.395, 5.026, 10.474], [7.146, 3.866, 6.166], [2.716, 4.114, 9.993], [3.226, 8.53, 10.565], [8.404, 9.931, 9.898], [2.924, 8.385, 12.156], [5.812, 2.971, 5.936], [6.95, 0.493, 14.629], [0.584, 6.747, 22.204], [7.588, 6.746, 22.197], [4.087, 10.628, 20.726], [5.836, 2.792, 21.827], [7.587, 10.63, 20.728], [5.836, 4.263, 20.434], [9.339, 6.791, 20.241], [9.336, 2.792, 21.833], [7.415, 3.467, 14.814], [5.923, 6.811, 18.117], [5.743, 6.254, 13.83], [4.276, 9.751, 16.735], [5.838, 6.79, 20.241], [9.337, 4.263, 20.443], [4.075, 7.007, 14.863], [0.646, 0.618, 18.461], [1.988, 3.418, 17.099], [5.835, 2.109, 14.408], [7.587, 5.378, 20.724], [7.583, 3.94, 22.254], [0.908, 5.673, 18.483], [0.587, 5.38, 20.729], [2.515, 10.619, 14.432], [3.992, 5.589, 18.593], [5.921, 3.606, 12.921], [0.57, 4.991, 16.624], [3.914, 4.312, 16.851], [4.187, 8.103, 17.928], [7.34, 5.418, 18.485], [2.333, 1.543, 20.244], [2.336, 9.516, 20.443], [7.406, 9.371, 15.906], [0.595, 10.116, 15.152], [5.505, 8.601, 15.241], [0.585, 10.63, 20.73], [5.838, 1.54, 20.244], [7.398, 4.147, 16.877], [2.333, 6.794, 20.246], [9.155, 10.011, 16.98], [4.087, 5.378, 20.725], [8.511, 8.226, 14.755], [4.088, 6.745, 22.199], [9.37, 4.023, 16.574], [9.336, 9.514, 20.438], [4.087, 3.938, 22.252], [2.149, 1.997, 13.998], [5.837, 9.512, 20.437], [5.719, 1.773, 18.139], [6.126, 10.579, 17.188], [5.557, 5.611, 16.47], [0.586, 1.497, 22.204], [2.716, 6.077, 16.37], [2.449, 7.004, 18.202], [2.336, 2.792, 21.83], [3.596, 9.621, 12.964], [7.585, 9.188, 22.254], [0.583, 9.19, 22.255], [1.07, 8.478, 17.636], [3.027, 8.701, 15.416], [2.402, 1.781, 18.196], [2.335, 8.042, 21.831], [4.087, 9.187, 22.253], [0.587, 3.94, 22.257], [3.516, 4.254, 14.74], [7.587, 1.497, 22.203], [4.078, 2.947, 18.417], [4.086, 1.496, 22.198], [2.337, 4.264, 20.44], [9.336, 1.543, 20.247], [5.837, 8.04, 21.827], [9.336, 8.041, 21.827], [4.314, 0.681, 15.174], [5.47, 2.934, 16.361], [6.937, 5.051, 13.293], [2.314, 0.417, 16.646], [5.584, 9.874, 13.437], [3.983, 0.397, 18.554], [8.728, 1.114, 11.785], [9.403, 3.724, 14.494], [7.112, 8.134, 17.448], [0.825, 4.139, 14.743], [7.437, 2.655, 18.095], [0.428, 9.991, 16.96]]}, "run_times": ["melt and quench of 2 cells with the learned potential PET-MAD, 64 runs (156 atoms): 2,168 to 6,032 s each on 4 vCPUs (AMD EPYC, Intel Xeon).", "r²SCAN relaxation, 128 runs (156 atoms): 76 to 901 s each on 16 vCPUs (AMD EPYC, Intel Xeon).", "HSE06 single point, 4 runs (156 atoms): 387 to 695 s each on 16 vCPUs (AMD EPYC)."]}